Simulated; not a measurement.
{"formula": "BaF2", "space_group": "Pnma", "property": "point defect", "of": {"defect": "La on Ba's site"}, "method": {"name": "r²SCAN supercell at one k-point, searched from several starting structures in PBEsol, relaxed in VASP, given its energies by single points in our DFT code, corrected for its size, and set against HSE06's band edges", "program": "VASP 6.6.1 for the supercells' structures, with our DFT code for their energies, our DFT code for the band edges and the permittivity, and pydefect 0.10.1 for the correction", "known_error": "Twenty donors' levels were 0.15 eV from measured ones on average, but the seven deeper than 0.1 eV were 0.4 off and the worst 1.4; formation energies were 0.5 eV off for Schottky and Frenkel pairs, nearly all in halides, and a like calculation of neutral oxygen vacancies was 0.8 eV off. All those tests but the oxygen vacancies' had VASP's energies for the supercells, and not our DFT code's. The cells weren't relaxed again in our DFT code, which would usually change the energies only slightly."}, "notes": ["Charges from +1 to −1 were calculated, in a supercell of 48 atoms whose images lie 10.4 Å apart. There, at one mean-value k-point, away from Γ, VASP relaxed eleven defect structures with PBEsol, and then, with r²SCAN, the best at each charge that the defect held. A relaxation stops, often at its first step in the second functional, once it is predicted to gain under 4 meV more in the first or 8 meV in the second, and that gain is counted. One that runs out of steps may have up to 50 meV left. The size correction (after Kumagai and Oba) uses a static permittivity of 10.1 to 11.3 by axis.", "The remaining notes are on the crystal's structure and ground state.", "A real form can lie above another if it is made at high pressure or temperature. DFT can also misrank two forms, as r²SCAN puts rutile above anatase, and hcp Co above bcc.", "The gap of a halide in r²SCAN is typically 25 to 35% too narrow, by our tests."], "caution": "Some of these results are doubtful; see the notes after them.", "values": {"host_band_gap_eV": 9.12, "stable_charges": [1, 0], "further_charges_may_be_stable": true, "transition_levels": [{"charges": "+1/0", "above_valence_band_eV": null, "below_conduction_band_eV": null}], "formation_energy_with_fermi_level_at_valence_band_top_eV": {"+1": -6.9, "0": null}, "formation_energy_with_fermi_level_in_mid_gap_eV": -2.34, "growth_for_these_energies": {"favours_the_defect": "most", "chemical_potentials_from_elements_at_0_K_eV": {"La": 0.0, "Ba": -0.34}, "in_equilibrium_with": ["elemental La", "solid Ba₄La₃F₁₇ (structure by analogy)"]}, "unpaired_electrons": {"+1": 0, "0": 1}}, "structure": {"cell": {"a": 6.692, "b": 4.042, "c": 7.929}, "sites": [["Ba", "4c", 0.2492, 0.25, 0.1161], ["F", "4c", 0.3578, 0.25, 0.4308], ["F", "4c", 0.4699, 0.25, 0.8305]], "relaxed_in": "r²SCAN", "starting_structure": "a calculated one from the Materials Project"}, "ground_state": {"method": "r²SCAN", "program": "our DFT code", "energy_above_hull_meV_per_atom": 20, "magnetic_order": "none"}, "notes_on_the_results": {"notes": ["Aligned by the mean electrostatic potential, HSE06's valence-band top lies 1.03 eV below r²SCAN's, and its conduction-band bottom 0.34 eV above r²SCAN's, whose gap is 7.75 eV with the supercell's settings. Unless it is said below, a deep level stays put while those edges move, so its depth changes by that edge's shift.", "The formation energies and levels are from single points in our DFT code with r²SCAN, at the same k-point, on the structures that VASP relaxed: the perfect cell's and the defect's at charges of +1, 0 and −1, and also as the trapped electron distorts it. The elements' energies are our DFT code's too, as the chemical potentials are. The structures, the spins, the orbitals that decide which states count and the relaxation that follows a capture are VASP's. So are r²SCAN's own gap and band edges above.", "It isn't known whether the defect can turn negative.", "At a charge of +1, it has 9 F at 2.41 to 2.86 Å, where Ba had 9 F at 2.60 to 3.02 Å. At a charge of 0 the defect has the localised electron. 99% of its orbital is on one La. The La's 9 bonds to F, of 2.41 to 2.86 Å, lengthen by between 0.13 and 0.26 Å.", "The following capture's numbers are only for information, and aren't settled, since the energy of one of its two charges isn't. At a charge of 0 the defect can capture a hole from the valence-band top, which frees 5.88 eV. The atoms then move, by 3.2 amu^½ Å in mass-weighted distance, and give 1.85 eV to phonons, so the emission peaks at 4.04 eV. Of that relaxation, 0.68 eV is the correction for the cell's size, mostly for the ions' polarisation beyond it. The motion and its forces are only those within the cell. By the forces that set off that motion, the phonons' mean energy is 37 meV, and so the Huang–Rhys factor is 49. That makes the band 0.62 eV wide at half its height in the cold, and 0.79 eV at 300 K. The two states' parabolas cross 2.2 eV up, which is the classical barrier to capture without light. Any error in HSE06's gap passes into these energies.", "Where La has a partly filled d or f shell, its levels are less sure, since r²SCAN misplaces such a shell. At a charge of −1 the extra electrons spread widely from each of the search's usual starting structures that settled in PBEsol, whose conduction band lies too low. So four distorted starting structures were relaxed again at a k-point where that band lies 0.45 eV higher. The lowest structure that kept those electrons localised was relaxed in r²SCAN at the usual k-point, and kept them there too.", "At a charge of 0 the electron settles on La, whose empty 4f levels r²SCAN puts too low, so that charge's energy and levels aren't settled.", "These numbers aren't settled, and are only for information. With the Fermi level at the valence-band top, the formation energy came out at −1.02 eV at a charge of 0. A localised carrier's energy is from an orbital of the distorted cell without it, and moves with its band edge from r²SCAN to HSE06. Counted from the valence-band top, the runs put the level (+1/0) at 5.88 eV.", "With the Fermi level at the valence-band top, the formation energy is 10.32 eV at a charge of −1. By these runs that charge is never stable, and in a larger cell the defect may not keep it.", "F₂ is taken as no richer than at 1000 K and 1 bar, and all else is at 0 K. With the Fermi level less than 6.90 eV above the valence-band top its energy is below zero, so it would form until it had pushed the Fermi level back.", "Only the nearest neighbours are listed, so longer bonds may be left out. HSE06 often makes so wide a gap too narrow, by a few tenths of an eV or, in the widest, by over 2 eV, so levels may lie further from one edge or both than is given, and one just inside the true gap may be missed. The edges' error also passes into the formation energies of charged states, and of those with a shallow or localised carrier.", "Since r²SCAN puts La's 4f levels too low, the charge of 0 may not be stable at all.", "The remaining notes are on the crystal's structure and ground state.", "The crystal lies 20 meV per atom above another structure of this formula, a measured one (COD 9009004) in space group Fm-3m."]}, "run_times": {"this_property": ["Our DFT code, r²SCAN single point (12 atoms, 54 k-points): 9 s on 4 vCPUs (AMD EPYC).", "Our DFT code, HSE06 single point (12 atoms, 45 k-points): 27 s on 16 vCPUs (AMD EPYC).", "Our DFT code, r²SCAN single point with band energies (12 atoms, 108 k-points, bands at 4 k-points): 12 s on 4 vCPUs (AMD EPYC).", "Our DFT code, r²SCAN DFPT Γ-point phonons, permittivity and Born charges with their ground state (12 atoms, 54 k-points, further k-points of its own for the field's response): 25 s on 16 vCPUs (AMD EPYC).", "pydefect, finite-size charge corrections, 18 runs: 2 to 4 s each on 4 vCPUs (AMD EPYC), summing to 56 s.", "Our DFT code, r²SCAN single point, 5 runs (48 atoms, 1 k-point): from 18 s (charged cell) to 54 s (spin-polarised) on 4 vCPUs (Intel Xeon), summing to 2.7 min.", "Our DFT code, r²SCAN single point with band energies (12 atoms, 108 k-points, bands at 14 k-points): 15 s on 4 vCPUs (Intel Xeon).", "Its runs, timed or not, include those on the perfect crystal, and any on an element, but not those behind its hull of competing phases."]}}